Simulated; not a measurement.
{"formula": "LiHo3Ge2O8F2", "space_group": "C2/c", "property": "point defect", "of": {"defect": "F on O's site", "site": ["O", "8f", 0.2285, 0.4055, 0.6712]}, "method": {"name": "r²SCAN supercell at one k-point, searched from several starting structures in PBEsol, corrected for its size, and set against HSE06's band edges", "program": "VASP 6.6.1, with our DFT code for the band edges and the permittivity, and pydefect 0.10.1 for the correction"}, "notes": ["Aligned by the mean electrostatic potential, HSE06's valence-band top lies 0.78 eV below r²SCAN's, and its conduction-band bottom 0.32 eV above r²SCAN's, whose gap is 5.08 eV with the supercell's settings. The 4f electrons of Ho are held in the core, so any band edge, level or trapping that they would bring is left out. Unless it is said below, a deep level stays put while those edges move, so its depth changes by that edge's shift.", "The remaining notes are on the crystal's structure and ground state.", "Ho is calculated as trivalent, with its 4f electrons held in the core, so their moment and levels are left out. Its PAW file is pslibrary's, regenerated with an added f projector that was set by agreement with VASP.", "The gap in r²SCAN is usually too narrow, but the 4f levels that are left out, above all Pr's and Tb's, can really lie inside a wide gap, and make the real one narrower still."], "caution": "Some of these results are doubtful; see the notes after them.", "structure": {"cell": {"a": 17.533, "b": 5.04, "c": 11.574, "beta": 130.71}, "sites": [["Li", "4c", 0.25, 0.25, 0], ["Ho", "4e", 0, 0.7104, 0.25], ["Ho", "8f", 0.1212, 0.2939, 0.1496], ["Ge", "8f", 0.1455, 0.2645, 0.4901], ["O", "8f", 0.0329, 0.4229, 0.4283], ["O", "8f", 0.1321, 0.0796, 0.9756], ["O", "8f", 0.1556, 0.4313, 0.3665], ["O", "8f", 0.2285, 0.4055, 0.6712], ["F", "8f", 0.0701, 0.0929, 0.6676]], "relaxed_in": "r²SCAN", "starting_structure": "a measured one from the Crystallography Open Database"}, "values": {"host_band_gap_eV": 6.18, "stable_charges": [1, -1], "transition_levels": [{"charges": "+1/-1", "above_valence_band_eV": 4.33, "below_conduction_band_eV": 1.85}], "formation_energy_with_fermi_level_at_valence_band_top_eV": {"+1": -2.47, "0": 2.12, "-1": 6.19}, "formation_energy_with_fermi_level_in_mid_gap_eV": 0.62, "growth_for_these_energies": {"favours_the_defect": "most", "chemical_potentials_from_elements_at_0_K_eV": {"F": -4.2, "O": -2.91}, "in_equilibrium_with": ["the phases into which the crystal would decompose, in its place", "elemental Ge", "solid HoOF from the Materials Project", "solid Ho₂Ge₂O₇ from the Materials Project", "solid Ho₃O₂F₅ (structure by analogy)"]}, "opposite_growth": {"chemical_potentials_from_elements_at_0_K_eV": {"F": -3.49, "O": -1.1}, "in_equilibrium_with": ["the phases into which the crystal would decompose, in its place", "O₂ gas at 1000 K and 1 bar", "solid LiF from the Materials Project", "solid Ho₂Ge₂O₇ from the Materials Project", "solid LiHoGeO₄ (structure by analogy)"], "adds_to_formation_energy_eV": 1.09}, "capture_of_a_carrier": {"charge_before": -1, "captures": "hole", "zero_phonon_line_eV": 4.07, "relaxation_energy_eV": 1.58, "mean_phonon_energy_meV": 59, "huang_rhys_factor": 26.8, "classical_barrier_to_nonradiative_capture_eV": 0.99, "emission_peak_if_radiative_eV": 2.5, "emission_width_at_300_K_eV": 0.8}}, "ground_state": {"method": "r²SCAN", "program": "our DFT code", "energy_above_hull_meV_per_atom": 7, "magnetic_order_without_4f_moments": "none"}, "notes_on_the_results": {"notes": ["Charges from +1 to −1 were calculated, in a supercell of 96 atoms whose images lie 11.6 Å apart. There, at one mean-value k-point, away from Γ, VASP relaxed twelve defect structures with PBEsol, and then, with r²SCAN, the best at each charge that the defect held. A relaxation stops, often at its first step in the second functional, once it is predicted to gain under 4 meV more in the first or 8 meV in the second, and that gain is counted. One that runs out of steps may have up to 50 meV left. The size correction (after Kumagai and Oba) uses a static permittivity of 11.4 to 16.5 by axis. Of three sites it is on the one that is lowest at a charge of +1, by 0.16 and 0.24 eV in PBEsol. Its other charges were started only there, and on another site its levels may differ. Of the four sites that O has, only three were calculated.", "The level (+1/−1) takes more than one electron at once (negative U), and there the charge 0 lies 0.26 eV higher.", "At a charge of +1, it has 1 Ge at 1.86 Å and 2 Ho at 2.39 to 2.42 Å, where O had 1 Ge at 1.74 Å and 2 Ho at 2.26 to 2.30 Å. At a charge of −1, it has 2 Ho at 2.16 to 2.24 Å, 3 O at 2.48 to 2.59 Å and 1 Ge at 2.53 Å, where O had 1 Ge at 1.74 Å and 2 Ho at 2.26 to 2.30 Å, and lies 0.9 Å off the site.", "These energies put the crystal 7 meV per atom above its competing phases of other formulas, which is within the functional's error, so it is taken as level with them, which narrows the chemical potentials' range or fixes them.", "At a charge of −1 the defect can capture a hole from the valence-band top, which frees 4.07 eV. The atoms then move, by 3.7 amu^½ Å in mass-weighted distance, and give 1.58 eV to phonons, so the emission peaks at 2.50 eV. Of that relaxation, 0.41 eV is the correction for the cell's size, mostly for the ions' polarisation beyond it. The motion and its forces are only those within the cell. By the forces that set off that motion, the phonons' mean energy is 59 meV, and so the Huang–Rhys factor is 27. That makes the band 0.72 eV wide at half its height in the cold, and 0.80 eV at 300 K. The two states' parabolas cross 0.99 eV up, which is the classical barrier to capture without light. Any error in HSE06's gap passes into these energies. This capture is at the level (0/−1), 4.07 eV above the valence-band top and 2.11 eV below the conduction-band bottom. That isn't among the levels above, since the state at a charge of 0 misses being stable by 0.26 eV where it comes nearest. In that state, with one unpaired electron and 41% of the atoms' spin on one Ge, it has 1 Ge at 2.21 Å, 2 Ho at 2.23 to 2.29 Å and 1 O at 2.69 Å, where O had 1 Ge at 1.74 Å and 2 Ho at 2.26 to 2.30 Å, and lies 0.5 Å off the site. Stiff modes rule the phonons' mean energy, so the Huang–Rhys factor is a lower bound. The hole is taken from its band's edge, though by this method it first traps itself in this crystal, by 0.96 eV, which would lower the zero-phonon line by as much. In our tests in GaN, this method's emission peaks were 0.15 to 0.9 eV too low.", "F₂ and O₂ are taken as no richer than at 1000 K and 1 bar, and all else is at 0 K. With the Fermi level less than 2.47 eV above the valence-band top its energy is below zero, so it would form until it had pushed the Fermi level back.", "Only the nearest neighbours are listed, so longer bonds may be left out. HSE06 often makes so wide a gap too narrow, by a few tenths of an eV or, in the widest, by over 2 eV, so levels may lie further from one edge or both than is given, and one just inside the true gap may be missed. The edges' error also passes into the formation energies of charged states, and of those with a shallow or localised carrier."], "on_the_method": {"known_error": "This sort of defect wasn't checked systematically, but donors' levels deeper than 0.1 eV were 0.4 eV from measured ones on average, and anion vacancies' 0.6 eV; formation energies were 0.5 eV off for Schottky and Frenkel pairs, nearly all in halides, and a like calculation of neutral oxygen vacancies was 0.8 eV off."}}, "run_times": {"this_property": ["Our DFT code, r²SCAN single point (32 atoms, 24 k-points): 35 s on 4 vCPUs (Intel Xeon).", "Our DFT code, HSE06 single point (32 atoms, 24 k-points): 2.0 min on 16 vCPUs (AMD EPYC).", "Our DFT code, r²SCAN single point with band energies (32 atoms, 72 k-points, bands at 4 k-points): 17 s on 16 vCPUs (Intel Xeon).", "Our DFT code, r²SCAN DFPT Γ-point phonons, permittivity and Born charges with their ground state (32 atoms, 24 k-points, 24-point k-mesh for the field's response in a reduced basis): 26 min on 16 vCPUs (Intel Xeon).", "pydefect, finite-size charge corrections, 12 runs: 2 to 3 s each on 4 vCPUs, summing to 29 s.", "Its runs, timed or not, include those on the perfect crystal, and any on an element, but not those behind its hull of competing phases."]}}